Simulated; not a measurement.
{"subject": "A step of wet etching: the Si–Cl bond of Si(OSiH₃)₂(OH)–Cl, attacked in water by H₃O⁺ (hydrolysis), with 3 further water molecules", "context": "The cluster is a free molecule that stands for one site of SiO₂ with leftover Cl, with no lattice to hold it. The etchant is met in acid baths. Clusters and etchants are crossed systematically, so this needn't be a workable etch, and one step's rate isn't a film's etch rate.", "cluster_smiles": "O[Si:1](O[SiH3])(O[SiH3])[Cl:2]", "etchant_smiles": "[OH3+:3]", "numbered_atoms": "1 is the centre, 2 leaves it, and 3 or an atom like it attacks. Protons on N, O, S and halogens are free to move, so the names are of the starting forms.", "total_charge": 1, "method": {"search": "A learned potential (OrbMol-v2), with a correction for the solvent that we fitted to DFT, searched at random for the complexes, intermediates and saddles, with protons passing directly or by way of the other molecules. It kept only paths on which the named etchant breaks the named bond, though a water may bind the centre too, and which leave the cluster's other bonds whole. So an attack by another of the molecules, on another bond or on a capping group may be faster. Most of that search ran on a quicker network that we taught to copy the potential, which then refined the lowest. All structures are closed shells, so no path by way of radicals, or of the solid's own electrons and holes, was searched.", "structures_and_vibrations": "B3LYP-D4 in PySCF, in a C-PCM continuum of water with SMD's radii (but at least 2 Å for metals), then converged the lowest candidates, followed each saddle downhill to both its ends by relaxations in short steps, and gave the vibrations, by differences of its forces. Its basis is def2-SVP on H to F, and def2-TZVP on heavier atoms without the main groups' f functions, with diffuse functions on N, chalcogens and halogens. Every structure, vibration and energy here is from DFT or beyond. ", "energies": "Final energies are single points by PySCF, in the def2-TZVPD basis with density fitting, in SMD's continuum of water at 25 °C, with SMD18's radii for Br and I and at least 2 Å for each metal. Elements past Kr have def2's scalar-relativistic core potentials, and there is no other relativity, no spin–orbit coupling and no counterpoise correction. The second continuum is C-PCM, with 1.2 times the van der Waals radii (1.32 Å for H, and at least 2.4 Å for metals) and no surface tensions. The values in a vacuum are on the same structures. There most ions with two or more negative charges don't bind their last electrons, which only the basis holds in. CCSD(T) is a composite estimate of its basis limit in a vacuum, with ωB97M-V's solvation energy added: Hartree–Fock in quadruple zeta, MP2's correlation extrapolated from triple and quadruple zeta (both by PySCF), and Psi4's DLPNO-CCSD(T) less its local MP2 in triple zeta, with its normal cut-offs, but for a tight one on pairs and looser ones on triples. The bases are jun-cc-pV(n+d)Z for H, B to F and Al to Cl, cc-pwCVnZ for the d block, and aug-cc-pwCVnZ less its highest diffuse shell for the heavier p block, with core potentials from Cu on. The d block's outer cores and the heavier p block's d shells are correlated, and other cores are frozen. On 14 small reactions of ours, the local approximation was 0.014 eV (0.6% of their mean size) from canonical CCSD(T) on average, and at most 0.04 eV (3%), and bound every complex a little too weakly.", "charges_and_bond_orders": "Charges, Wiberg's bond orders (both in intrinsic atomic orbitals) and frontier levels are ωB97M-V's in SMD. Atoms are numbered by their lines in that point's own structure, and angles are in degrees.", "free_energies": "A free energy adds to each method's energy the zero-point and thermal terms of a rigid rotor and harmonic oscillator, with Grimme's free-rotor entropy for soft modes, at 1 mol/L. Each state is the lowest arrangement that was found for it, with no symmetry number or entropy of conformers, so values are for one bond. Changes of conformer and of hydrogen bonds, the moves of protons away from an intermediate's centre or within the reactants' and products' complexes, and a metal's uptake of water are all taken to be fast.", "barriers_and_rates": "The barrier is the largest rise in free energy along the path, from the separate reactants, their complex, or any intermediate that is reached before that rise's top. B3LYP-D4, with estimated thermal terms, judges which minima off the path are so reached. But where such a minimum seemed deep enough to raise the barrier, and its way in lay within about 30 kJ/mol of that top, ωB97M-V at 25 °C settles it for all methods. Every method's barrier is along the path that is lowest by ωB97M-V, which needn't be its own lowest. Rates are Eyring's, with no tunnelling or recrossing. The continuum is that of pure water at 25 °C at every temperature, which is a rough stand-in for a hot or concentrated bath, and its own entropy is counted in the energy. Bringing molecules together costs a gas's entropy here, so a barrier from the separate reactants probably grows too fast with temperature, by roughly 15 kJ/mol in 100 K, and these rates give no reliable activation energy."}, "known_errors": "These calculations missed their check against measurements, in every method. On 31 measured rates of molecules in water, ωB97M-V's barriers are 13 kJ/mol (17%) off on average, which is over a hundredfold in rate. It orders 49 of 53 clearly different pairs of molecules' rates rightly, but its differences are about as far off as the measured ones are large. Against 19 etch rates of Si, Ge and their compounds, each taken as one site's barrier, it's 27 kJ/mol (30%) off, and orders only 16 of 21 clear pairs rightly, so it doesn't predict selectivities. Its 22 activation energies are 30 kJ/mol (51%) too low on average. No molecule tested an oxidation, fluoride's attack on Si, or any bond of Si or Ge but Si–O, and nothing tested HfO₂, ZrO₂, a low-k film or any III–V compound but AlN. H₃O⁺ has to stay beside the bond, and one of its own few waters attacks, so its barrier is probably higher than in a bath. Water's own path also runs in such a bath, so a barrier above water's doesn't mean that this etchant slows the step. In our own tests, three new searches in place of the one, with an earlier and less thorough way of following them up, moved 102 barriers by 4 kJ/mol (6%) on average, 13 of them by over 10, and by at most 26. Converging and vibrating the structures again in a triple-zeta basis on every atom moved 21 smaller cases' barriers by 1.2 kJ/mol (1.4%) on average, and by at most 4. The forces leave out the grid's response. Adding it, on a finer grid, moved 34 structures' free energies by 0.3 kJ/mol on average (0.4% of a typical barrier), and by at most 3.", "separate_reactants": {"about": "The zero of every level is the cluster alone at 1 mol/L, and the etchant together with its waters at 1 mol/L, each in the continuum.", "cluster": {"centre": "Si2", "centre's_charge": 1.8, "centre's_neighbours": [{"atoms": "Si2–Cl3", "group": "Cl, which leaves", "length_ang": 2.073, "bond_order": 0.83, "charge": -0.38, "hydrogen_bonds_accepted": 0}, {"atoms": "Si2–O1", "group": "OH", "length_ang": 1.623, "bond_order": 0.77, "charge": -0.9, "hydrogen_bonds_accepted": 0, "angle_from_the_leaving_atom": 110}, {"atoms": "Si2–O4", "group": "O(Si)", "length_ang": 1.608, "bond_order": 0.74, "charge": -1.02, "hydrogen_bonds_accepted": 0, "angle_from_the_leaving_atom": 108}, {"atoms": "Si2–O6", "group": "O(Si)", "length_ang": 1.605, "bond_order": 0.75, "charge": -1.01, "hydrogen_bonds_accepted": 0, "angle_from_the_leaving_atom": 109}], "highest_filled_eV": -11.177, "lowest_empty_eV": 0.608}, "etchant_with_its_waters": {"molecules": "H₃O⁺ + 3 H₂O", "highest_filled_eV": -12.24, "imaginary_modes_counted_as_real_per_cm": ["30i"]}}, "mechanism": "associative: the centre takes a new group, and the bond breaks afterwards", "lowest_path_found": [{"point": "the reactants' complex", "molecules": "Si₃H₇O₃Cl + H₃O⁺ + 3 H₂O", "energy_without_thermal_terms_by_ωB97M-V_kJ_per_mol": -31.7, "centre": "Si2", "centre's_charge": 1.78, "centre's_neighbours": [{"atoms": "Si2–Cl7", "group": "Cl, which leaves", "length_ang": 2.07, "bond_order": 0.85, "charge": -0.37, "hydrogen_bonds_accepted": 0}, {"atoms": "Si2–O1", "group": "OH", "length_ang": 1.625, "bond_order": 0.76, "charge": -0.9, "hydrogen_bonds_accepted": 1, "angle_from_the_leaving_atom": 110}, {"atoms": "Si2–O3", "group": "O(Si)", "length_ang": 1.608, "bond_order": 0.74, "charge": -1.01, "hydrogen_bonds_accepted": 0, "angle_from_the_leaving_atom": 108}, {"atoms": "Si2–O5", "group": "O(Si)", "length_ang": 1.607, "bond_order": 0.75, "charge": -1.01, "hydrogen_bonds_accepted": 0, "angle_from_the_leaving_atom": 108}]}, {"point": "saddle 1", "what": "Between the two ends of its descents, Si2–O10 forms.", "unstable_mode_per_cm": "133i", "that_mode_mostly_changes": ["Si2–O10"], "free_energy_at_25_C_kJ_per_mol": {"ωB97M-V": 64.6, "PBE0-D3(BJ)": 67.7, "r²SCAN-D4": 65.8, "LC-ωPBE-D3(BJ)": 69.5, "ωB97M-V in C-PCM": 72.4}, "energy_without_thermal_terms_by_ωB97M-V_kJ_per_mol": -11.0, "centre": "Si2", "centre's_charge": 1.77, "centre's_neighbours": [{"atoms": "Si2–Cl7", "group": "Cl, which leaves", "length_ang": 2.158, "bond_order": 0.72, "charge": -0.44, "hydrogen_bonds_accepted": 0}, {"atoms": "Si2–O1", "group": "OH", "length_ang": 1.659, "bond_order": 0.7, "charge": -0.85, "hydrogen_bonds_accepted": 1, "angle_from_the_leaving_atom": 98}, {"atoms": "Si2–O3", "group": "O(Si)", "length_ang": 1.617, "bond_order": 0.73, "charge": -1.01, "hydrogen_bonds_accepted": 0, "angle_from_the_leaving_atom": 100}, {"atoms": "Si2–O5", "group": "O(Si)", "length_ang": 1.613, "bond_order": 0.75, "charge": -1.01, "hydrogen_bonds_accepted": 0, "angle_from_the_leaving_atom": 98}, {"atoms": "Si2–O10", "group": "OH₂", "length_ang": 2.261, "bond_order": 0.21, "charge": -0.72, "hydrogen_bonds_accepted": 0, "angle_from_the_leaving_atom": 178}], "other_imaginary_modes_counted_as_real_per_cm": ["13i"]}, {"point": "intermediate 1", "what": "an adduct", "molecules": "Si₃H₉O₄Cl + H₃O⁺ + 2 H₂O", "free_energy_at_25_C_kJ_per_mol": {"ωB97M-V": 57.5, "PBE0-D3(BJ)": 58.8, "r²SCAN-D4": 56.9, "LC-ωPBE-D3(BJ)": 61.6, "ωB97M-V in C-PCM": 68.0}, "energy_without_thermal_terms_by_ωB97M-V_kJ_per_mol": -21.3, "centre": "Si2", "centre's_charge": 1.79, "centre's_neighbours": [{"atoms": "Si2–Cl7", "group": "Cl, which leaves", "length_ang": 2.305, "bond_order": 0.56, "charge": -0.52, "hydrogen_bonds_accepted": 0}, {"atoms": "Si2–O1", "group": "OH", "length_ang": 1.67, "bond_order": 0.69, "charge": -0.85, "hydrogen_bonds_accepted": 1, "angle_from_the_leaving_atom": 91}, {"atoms": "Si2–O3", "group": "O(Si)", "length_ang": 1.624, "bond_order": 0.73, "charge": -1.01, "hydrogen_bonds_accepted": 0, "angle_from_the_leaving_atom": 93}, {"atoms": "Si2–O5", "group": "O(Si)", "length_ang": 1.626, "bond_order": 0.72, "charge": -1.01, "hydrogen_bonds_accepted": 0, "angle_from_the_leaving_atom": 93}, {"atoms": "Si2–O10", "group": "OH₂", "length_ang": 1.894, "bond_order": 0.39, "charge": -0.68, "hydrogen_bonds_accepted": 0, "angle_from_the_leaving_atom": 179}]}, {"point": "saddle 2", "what": "Between the two ends of its descents, Si2–Cl7 breaks and H25 moves from O1 to O10.", "unstable_mode_per_cm": "124i", "that_mode_mostly_changes": ["Si2–Cl7", "O10–H25", "O1–H25"], "free_energy_at_25_C_kJ_per_mol": {"ωB97M-V": 69.6, "PBE0-D3(BJ)": 69.5, "r²SCAN-D4": 64.5, "LC-ωPBE-D3(BJ)": 74.5, "ωB97M-V in C-PCM": 78.8}, "energy_without_thermal_terms_by_ωB97M-V_kJ_per_mol": -7.9, "centre": "Si2", "centre's_charge": 1.86, "centre's_neighbours": [{"atoms": "Si2–Cl7", "group": "Cl, which leaves", "length_ang": 2.609, "bond_order": 0.33, "charge": -0.65, "hydrogen_bonds_accepted": 0}, {"atoms": "Si2–O1", "group": "OH₂", "length_ang": 1.761, "bond_order": 0.5, "charge": -0.73, "hydrogen_bonds_accepted": 0, "angle_from_the_leaving_atom": 176}, {"atoms": "Si2–O3", "group": "O(Si)", "length_ang": 1.612, "bond_order": 0.76, "charge": -1.01, "hydrogen_bonds_accepted": 0, "angle_from_the_leaving_atom": 87}, {"atoms": "Si2–O5", "group": "O(Si)", "length_ang": 1.613, "bond_order": 0.75, "charge": -1.01, "hydrogen_bonds_accepted": 0, "angle_from_the_leaving_atom": 87}, {"atoms": "Si2–O9", "group": "OH", "length_ang": 1.662, "bond_order": 0.69, "charge": -0.84, "hydrogen_bonds_accepted": 1, "angle_from_the_leaving_atom": 82}], "other_changing_bonds": [{"atoms": "O1–H25", "length_ang": 1.103, "bond_order": 0.52}, {"atoms": "O10–H25", "length_ang": 1.337, "bond_order": 0.31}]}, {"point": "the products' complex", "molecules": "Si₃H₈O₄ + Cl⁻ + 2 H₃O⁺ + H₂O", "energy_without_thermal_terms_by_ωB97M-V_kJ_per_mol": -46.3, "centre": "Si2", "centre's_charge": 1.98, "centre's_neighbours": [{"atoms": "Si2–Cl7", "group": "Cl, which leaves", "length_ang": 4.536, "bond_order": 0, "charge": -0.7, "hydrogen_bonds_accepted": 2}, {"atoms": "Si2–O1", "group": "OH", "length_ang": 1.648, "bond_order": 0.7, "charge": -0.86, "hydrogen_bonds_accepted": 1}, {"atoms": "Si2–O3", "group": "O(Si)", "length_ang": 1.605, "bond_order": 0.77, "charge": -1.01, "hydrogen_bonds_accepted": 0}, {"atoms": "Si2–O5", "group": "O(Si)", "length_ang": 1.604, "bond_order": 0.76, "charge": -1.01, "hydrogen_bonds_accepted": 0}, {"atoms": "Si2–O9", "group": "OH", "length_ang": 1.646, "bond_order": 0.7, "charge": -0.86, "hydrogen_bonds_accepted": 1}]}], "barrier": {"range_over_the_methods_kJ_per_mol": 13.0, "that_range_as_percent_of_ωB97M-V's_barrier": 19, "by_ωB97M-V_it_runs": "from the separate reactants to saddle 2", "its_parts_by_ωB97M-V_kJ_per_mol": {"energy_in_a_vacuum": 90.7, "the_continuum": -98.6, "zero_point_energy": 12.9, "thermal_enthalpy": -8.1, "minus_T_times_entropy": 72.6}, "the_same_rise_by_the_structures'_B3LYP-D4_kJ_per_mol": 74.2}, "rates": [{"celsius": 25, "barrier_by_ωB97M-V_kJ_per_mol": 69.6, "log10_of_the_rate_per_second_with_1_mol_per_L_of_etchant": {"ωB97M-V": 0.6, "PBE0-D3(BJ)": 0.6, "r²SCAN-D4": 1.3, "LC-ωPBE-D3(BJ)": -0.3, "ωB97M-V in C-PCM": -1.0}, "log10_of_the_dilute_rate_constant_from_the_separate_reactants_by_ωB97M-V_L_per_mol_s": 0.6}, {"celsius": 80, "barrier_by_ωB97M-V_kJ_per_mol": 82.1, "log10_of_the_rate_per_second_with_1_mol_per_L_of_etchant": {"ωB97M-V": 0.7, "PBE0-D3(BJ)": 0.7, "r²SCAN-D4": 1.4, "LC-ωPBE-D3(BJ)": 0.0, "ωB97M-V in C-PCM": -0.6}}, {"celsius": 160, "barrier_by_ωB97M-V_kJ_per_mol": 100.1, "log10_of_the_rate_per_second_with_1_mol_per_L_of_etchant": {"ωB97M-V": 0.9, "PBE0-D3(BJ)": 0.9, "r²SCAN-D4": 1.5, "LC-ωPBE-D3(BJ)": 0.3, "ωB97M-V in C-PCM": -0.2}}], "net_reaction": {"about": "That bond's reaction with the neutral reagent, between separate molecules in the continuum with no explicit water, each at 1 mol/L but for water, which is pure. Against eight measured equilibria, ωB97M-V's net reactions are 28 kJ/mol (109%) too favourable for the four in which HF replaces a borate's OH, and 6 (47%) off on average for the rest.", "smiles": "O + O[Si](Cl)(O[SiH3])O[SiH3] >> Cl + O[Si](O)(O[SiH3])O[SiH3]", "free_energy_at_25_C_kJ_per_mol": {"ωB97M-V": -13.1, "PBE0-D3(BJ)": -7.9, "r²SCAN-D4": -13.4, "LC-ωPBE-D3(BJ)": -10.6, "CCSD(T)": -12.9, "ωB97M-V in C-PCM": -18.8}, "energy_without_thermal_terms_by_ωB97M-V_kJ_per_mol": 1.4}, "other_saddles_or_held_points": {"about": "These are the structures' own B3LYP-D4 energies, with no thermal terms, above the reactants' complex. None is on the paths above.", "list": [{"between": ["the products' complex", "an adduct"], "is_a_saddle": true, "energy_kJ_per_mol": 58.3, "changing_bonds_ang": ["O–H 1.35", "Si–Cl 2.52", "O–H 1.44", "O–H 1.05", "O–H 1.10"]}, {"between": ["the reactants' complex", "an adduct"], "is_a_saddle": true, "energy_kJ_per_mol": 68.4, "changing_bonds_ang": ["O–H 1.22", "Si–O 1.97", "O–H 1.20"]}]}, "starts_in_the_search": 10481, "series": ["Si–Cl, with OH or OSiH₃ on the centre, in which what changes is the number of OSiH₃ groups on the centre", "Si(OSiH₃)₂(OH)–Cl with each etchant"], "structures_ang": {"the separate cluster": ["O 0.997 2.209 1.105", "Si 0.158 0.868 0.740", "Cl -1.193 0.438 2.253", "O 1.122 -0.408 0.574", "Si 1.432 -2.033 0.543", "O -0.663 1.200 -0.598", "Si -1.777 0.829 -1.763", "H 1.624 2.199 1.845", "H 2.869 -2.221 0.836", "H 1.109 -2.557 -0.803", "H 0.603 -2.710 1.566", "H -1.917 2.014 -2.637", "H -3.069 0.507 -1.117", "H -1.295 -0.334 -2.544"], "the reactants' complex": ["O 0.541 -1.422 -1.115", "Si -1.036 -1.153 -0.830", "O -1.272 -0.537 0.636", "Si -1.767 -0.572 2.212", "O -1.585 -0.175 -1.981", "Si -2.101 1.324 -2.456", "Cl -2.079 -2.936 -0.963", "O 1.834 0.923 -1.818", "O 2.018 -1.975 1.037", "O 1.547 0.509 2.111", "O 1.009 2.090 0.259", "H 1.112 -1.712 -0.351", "H -1.699 0.808 2.737", "H -3.161 -1.071 2.267", "H -0.883 -1.470 2.988", "H -3.568 1.284 -2.651", "H -1.751 2.313 -1.408", "H -1.423 1.661 -3.727", "H 0.042 2.202 0.218", "H 1.515 1.291 -2.658", "H 1.424 0.031 -1.739", "H 2.949 -2.188 0.863", "H 1.687 -2.703 1.588", "H 2.331 0.799 2.605", "H 1.763 -0.391 1.762", "H 1.322 1.649 -0.637", "H 1.231 1.418 1.050"], "saddle 1": ["O 1.880 -0.066 0.326", "Si 0.640 0.300 1.366", "O -0.838 -0.164 0.906", "Si -1.966 -1.367 0.980", "O 0.784 1.608 2.299", "Si 0.310 3.182 2.486", "Cl 1.055 -1.203 2.858", "O 1.159 -0.930 -2.068", "O -0.952 0.546 -2.412", "O 0.243 1.832 -0.248", "O 0.621 -3.391 -1.705", "H 2.556 -0.672 0.672", "H -2.554 -1.429 2.337", "H -3.011 -1.036 -0.015", "H -1.344 -2.669 0.642", "H -1.132 3.325 2.184", "H 1.109 4.064 1.606", "H 0.563 3.532 3.902", "H 1.496 -0.586 -1.183", "H 0.912 -1.926 -1.938", "H -1.812 0.117 -2.266", "H -1.027 1.005 -3.265", "H 0.311 -0.410 -2.271", "H 1.039 2.231 -0.635", "H -0.253 1.453 -1.010", "H 0.296 -3.838 -2.505", "H -0.083 -3.508 -1.045"], "intermediate 1": ["O 1.202 -1.097 0.007", "Si 0.584 0.076 1.023", "O 1.510 0.653 2.225", "Si 1.852 0.506 3.836", "O -0.852 0.740 0.647", "Si -2.485 0.505 0.698", "Cl -0.367 -1.540 2.363", "O 0.290 1.616 -2.528", "O 0.479 -0.998 -2.515", "O 1.364 1.378 -0.109", "O -1.811 -2.095 -2.649", "H 1.066 -2.008 0.315", "H 2.420 -0.828 4.132", "H 2.859 1.550 4.139", "H 0.637 0.738 4.649", "H -2.838 -0.808 0.109", "H -3.086 1.588 -0.115", "H -2.986 0.591 2.088", "H 0.799 2.116 -3.189", "H -0.604 1.999 -2.535", "H 0.355 -0.006 -2.654", "H 0.809 -1.091 -1.564", "H -0.452 -1.451 -2.564", "H 2.333 1.385 -0.191", "H 0.974 1.517 -1.023", "H -1.748 -3.056 -2.777", "H -2.304 -1.981 -1.819"], "saddle 2": ["O -0.820 -1.116 1.043", "Si 0.279 0.261 1.022", "O 0.261 0.518 2.614", "Si 0.823 1.450 3.860", "O -0.668 1.115 0.035", "Si -0.762 2.394 -1.008", "Cl 2.006 2.208 0.854", "O 1.291 -2.327 -1.489", "O 1.544 -0.610 0.386", "O -2.271 -1.677 -0.836", "O -0.558 -1.354 -2.948", "H -0.617 -1.899 1.580", "H 2.286 1.307 4.013", "H 0.154 0.925 5.075", "H 0.447 2.868 3.672", "H -2.070 2.252 -1.691", "H 0.321 2.333 -2.014", "H -0.731 3.678 -0.276", "H 0.584 -1.937 -2.135", "H 2.135 -2.417 -1.971", "H -1.755 -1.523 -1.666", "H -0.392 -0.436 -3.227", "H 2.349 -0.073 0.272", "H -3.031 -1.074 -0.874", "H -1.482 -1.367 0.197", "H -0.750 -1.847 -3.764", "H 1.425 -1.651 -0.724"], "the products' complex": ["O -0.965 -0.349 -1.419", "Si -1.004 0.707 -0.154", "O -2.028 1.896 -0.492", "Si -3.192 2.994 -0.069", "O -1.371 -0.062 1.205", "Si -1.195 -0.381 2.818", "Cl 1.320 -2.901 1.317", "O 2.565 -0.327 0.519", "O 0.537 1.261 0.025", "O 0.780 -2.283 -1.546", "O 3.074 -1.066 -1.948", "H -1.790 -0.585 -1.875", "H -3.827 2.571 1.200", "H -4.194 3.037 -1.158", "H -2.555 4.320 0.093", "H 0.206 -0.137 3.226", "H -1.582 -1.786 3.059", "H -2.098 0.524 3.568", "H 1.797 0.321 0.393", "H 2.163 -1.192 0.887", "H 1.654 -1.856 -1.825", "H 3.853 -1.625 -2.114", "H 0.867 1.955 -0.569", "H 0.911 -2.577 -0.578", "H 0.082 -1.546 -1.536", "H 3.105 -0.360 -2.616", "H 2.886 -0.552 -0.414"]}, "run_times": ["search by a learned potential (OrbMol-v2) plus a model of solvation (27 atoms): 591 s on 32 vCPUs (Intel Xeon).", "convergence of saddles, with the descents to their ends, by B3LYP-D4 in C-PCM water, in PySCF, 5 runs (27 atoms): 498 to 1,313 s each on 8 vCPUs (AMD EPYC, Intel Xeon).", "relaxation of the lowest candidates by B3LYP-D4 in C-PCM water, in PySCF, 4 runs (14 to 27 atoms): 153 to 789 s each on 8 vCPUs (AMD EPYC, Intel Xeon).", "vibrations by B3LYP-D4 in C-PCM water, in PySCF, 5 runs (27 atoms): 451 to 701 s each on 32 vCPUs (AMD EPYC).", "def2-TZVPD single points in PySCF, in four functionals in SMD water, and in ωB97M-V also in C-PCM and a vacuum, 15 runs (2 to 27 atoms): 9 to 1,077 s each on 4 vCPUs (AMD EPYC, Intel Xeon).", "search by a learned potential (OrbMol-v2) plus a model of solvation, 3 runs (13 to 15 atoms): 133 to 310 s each on 16 vCPUs (AMD EPYC).", "vibrations by B3LYP-D4 in C-PCM water, in PySCF, 2 runs (14 to 15 atoms): 145 to 212 s each on 16 vCPUs (AMD EPYC).", "relaxation of the lowest candidates by B3LYP-D4 in C-PCM water, in PySCF, 4 runs (2 to 15 atoms): 16 to 315 s each on 4 vCPUs (AMD EPYC, Intel Xeon).", "vibrations by B3LYP-D4 in C-PCM water, in PySCF, 3 runs (2 to 13 atoms): 7 to 149 s each on 4 vCPUs (AMD EPYC, Intel Xeon).", "search by a learned potential (OrbMol-v2) plus a model of solvation, 2 runs (2 to 3 atoms): 9 to 10 s each on 4 vCPUs (AMD EPYC)."]}